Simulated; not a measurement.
{"formula": "PuGa2", "space_group": "P6/mmm", "property": "electric field gradients and quadrupole couplings", "method": {"name": "r²SCAN", "program": "dft", "known_error": "In our tests on 74 crystals, none a known magnet or with a U, 83 quadrupole couplings lay typically 10% from the measured ones, but small ones can be far off, and in four salts with nearly degenerate d orbitals Fe's Mössbauer splittings were mostly 1.6 to 3 times too large."}, "notes": ["The gradients are for atoms at rest. Vzz is the tensor's principal value of largest size. A coupling is the size of eQVzz/h, for the isotope's tabulated quadrupole moment Q (Stone, IAEA, INDC(NDS)-0833, 2021).", "Spin–orbit coupling is left out, which can move the gradients at and beside Pu. In our tests it moved some heavy elements' by next to nothing, and Bi's in Bi₂Se₃ by over half.", "The gradients are those of the magnetic state, whose order, uneven filling of the orbitals or slight distortion can give a site a gradient or an asymmetry that the structure's symmetry forbids. Where it makes a site's atoms differ, the largest is given. An NQR line leaves out the hyperfine field of that order, which would split it.", "The remaining notes are on the crystal's structure and ground state.", "A partly filled 5f shell has several states in r²SCAN, and a calculation can end in one that is up to 0.1 eV per atom above the lowest, with another gap and another ranking of the magnetic orders. In our tests, r²SCAN's volumes for metals with moments on plutonium ran from 6% too small to 10% too large.", "The ground state's moments on plutonium are the spins alone, without the orbital moments that spin–orbit coupling brings. The real moments on plutonium, and their order, may be quite different, and in many such metals they vanish.", "DFT can miss strong correlation in the 5f bands of plutonium, so the real states at the Fermi level may be quite different.", "r²SCAN can give a metal moments that are too large, or that the real one lacks, and can choose the wrong order."], "caution": "The crystal's structure or ground state is in some doubt; see the notes after the results.", "structure": {"cell": {"a": 4.521, "c": 3.441}, "sites": [["Pu", "1a", 0, 0, 0], ["Ga", "2d", "1/3", "2/3", 0.5]], "relaxed_in": "r²SCAN", "starting_structure": "a calculated one from the Materials Project"}, "values": {"sites": {"Pu": {"Vzz_1e21_V_per_m2": null}, "Ga": {"Vzz_1e21_V_per_m2": 3.04, "asymmetry": 0.0, "Vzz_axis": "along c", "isotope": "69Ga", "quadrupole_coupling_size_MHz": 12.5, "highest_NQR_line_MHz": 6.27}}}, "ground_state": {"method": "r²SCAN", "program": "dft", "energy_above_hull_meV_per_atom": 0, "magnetic_order": "ferromagnetic", "kind_of_order_is_decided_in_this_method": false}, "notes_on_the_results": {"notes": ["In 10²¹ V/m², Vzz comes out as +1.57 (asymmetry 0.00) at Pu. That isn't given as a value, since the f shell may be partly filled, and this calculation can't be relied on for which of its orbitals are filled.", "By Löwdin's projections, Ga's p orbital along the axis of Vzz holds 0.64 electrons, and the two across it 0.67 each on average. These counts move charge from anions to cations, so they compare only between sites with like neighbours, and to about 0.03 electron. In our tests an imbalance of under 0.2 electron followed the gradient poorly.", "The remaining notes are on the crystal's structure and ground state.", "The magnetic order is undecided, since the lowest states are too close to rank with confidence.", "Spin–orbit coupling takes the ground state's density of states at the Fermi level from 0.75 to 0.94 per eV per atom. So large a change may come from a sharp peak, and is then unreliable."]}, "run_times": {"this_property": ["r²SCAN single point with electric field gradients (3 atoms, 20,000 k-points, spin-polarised): 66 s on 16 vCPUs (AMD EPYC).", "r²SCAN single point with electric field gradients (3 atoms, 7,776 k-points, spin-polarised): 84 s on 4 vCPUs (AMD EPYC).", "r²SCAN single point (3 atoms, 4,864 k-points, spin-polarised): 66 s on 4 vCPUs (AMD EPYC).", "Together these used 28 vCPU-minutes."]}}